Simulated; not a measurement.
{"formula": "Zn17Ga2", "space_group": "R-3m", "property": "optical response and colour of a metal", "method": {"name": "r²SCAN", "program": "dft", "known_error": "In our tests on 21 metals, its reflectance near 633 nm missed the measured one by 4 percentage points in the median, but by 19 to 28 in copper, TiN and AuAl₂, and in an earlier test by 38 in VN."}, "notes": ["The spectrum is that of independent particles, without local fields or spin–orbit coupling. The free electrons' damping isn't calculated, but taken as 0.1 eV. The transitions between bands are smeared by 0.1 eV, and their lifetimes, which would smooth peaks and dips, are left out.", "A reflectance is a flat surface's at normal incidence, and the colour is that of its mirror reflection in daylight. They and ε are means over polarisations. The film is free-standing and has that mean ε, and the sunlight is AM1.5G. The sphere is far smaller than the wavelength, and a value for a range is a mean over photon energy.", "The lowest plasmon is taken as the first energy at which ε₁ rises through zero with an ε₂ under 2, or under 5 if that zero is sharp. The strongest peak of energy loss can lie far higher. Over 8 eV ε₁ often grazes zero, so the plasmon can be many eV wide, and another zero could have counted. Its energy hasn't been tested against measurement."], "structure": {"cell": {"a": 9.131, "c": 12.336}, "sites": [["Zn", "6c", 0, 0, 0.1164], ["Zn", "9d", 0.5, 0, 0.5], ["Zn", "18f", 0.2862, 0, 0], ["Zn", "18h", 0.1606, 0.8394, 0.4745], ["Ga", "6c", 0, 0, 0.3464]], "relaxed_in": "r²SCAN", "starting_structure": "a calculated one from the Alexandria database"}, "values": {"unscreened_plasma_energy_of_free_electrons_eV": 6.06, "least_unscreened_plasma_energy_over_polarisations_eV": 5.94, "polarisation_of_plasmon_and_onset": "none, as they are those of the mean ε", "lowest_plasmon_eV": 12.12, "interband_onset_eV": null, "reflectance_percent": {"450 nm": 85, "550 nm": 84, "633 nm": 82, "650 nm": 83}, "permittivity_at_633_nm": {"ε1": -38, "ε2": 32}, "interband_ε2": {"0.5 eV": 201, "0.75 eV": 145, "1 eV": 89, "1.25 eV": 78, "1.5 eV": 51, "2 eV": 30, "3 eV": 8.5, "5 eV": 1.8}, "plasmonic_quality_−ε1/ε2_at_633_nm": 1.2, "colour_CIELAB": {"L*": 93, "a*": -1, "b*": -1, "C*": 1}, "sunlight_absorbed_by_an_opaque_piece_percent": 16, "daylight_through_a_10_nm_film_percent": 10, "width_of_hyperbolic_range_eV": 0.0, "absorption_of_a_small_sphere_in_water_um2_per_um3": {"400 to 700 nm": 4.8, "700 to 1350 nm": 1.5}, "mean_interband_ε2_from_800_to_2500_nm": 104}, "ground_state": {"method": "r²SCAN", "program": "dft", "energy_above_hull_meV_per_atom": 98, "magnetic_order": "none"}, "notes_on_the_results": {"notes": ["The free electrons' plasma energy is 6.06 eV (6.1 across c and 5.9 along c). With the transitions between bands, the lowest plasmon lies at 12.12 eV, where the mean ε₁ rises through zero and ε₂, with the free electrons' part, is 0.68.", "The mean ε₂ of the transitions between bands is already over 1 at 0.3 eV, the lowest energy that is looked at, so no onset is given. A clear window, in which it stays under 1 just above the plasmon, is looked for only where the plasmon lies under 5 eV.", "At 633 nm, depending on the polarisation, it reflects 83% across c and 80% along c, a contrast of 3 points.", "The absorption of a small sphere of it in water has no strong, clear peak between 0.5 and 5 eV, but rises to 66 μm² per μm³ by 5 eV. The sphere's plasmon needs ε₁ near −3.5 and a small ε₂."]}, "run_times": {"this_property": ["r²SCAN single point with independent-particle optics (19 atoms, 200 k-points, 207 bands, k·p interpolation between the k-points): 3.1 min on 4 vCPUs (Intel Xeon)."]}}